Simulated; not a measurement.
{"formula": "C7H4CoO2S", "space_group": "C2/c", "property": "effective masses", "method": {"name": "r²SCAN+rVV10 without spin–orbit coupling or phonons, as the bare bands' conductivity masses, averaged over each edge's carriers at 300 K", "program": "The DFT code and BoltzTraP2 26.3.1"}, "notes": ["The layers lie in the bc plane.", "A carrier's mass is the harmonic mean over directions.", "The distance to the next band is the least at one k-point, among the states within 0.1 eV of the edge.", "The moments are held in their order, which a real crystal may have lost at 300 K. Another order, even of nearly the same energy, can halve or double a heavy mass.", "Values are capped at 50 mₑ. A heavier mass is only rough, and the interpolation's noise can make it far too light.", "Coordinates of k are in the reciprocal axes of the conventional cell.", "The remaining notes are on the crystal's structure and ground state.", "Without a U, the gap in r²SCAN+rVV10 of a compound with moments on an open d shell can be several times too narrow.", "r²SCAN+rVV10 can choose the wrong magnetic order, or give one to a crystal that really has none."], "caution": "Some of these results are doubtful; see the notes after them.", "values": {"electron_mass_mₑ": 4.7, "electron_masses_by_direction_mₑ": {"along c": 2.3, "along b": 4.8, "normal to the bc plane": "over 50"}, "electron_mass_within_layers_mₑ": 3.1, "electron_density_of_states_mass_mₑ": 4.2, "effective_density_of_conduction_states_at_300_K_per_cm3": 2.2e+20, "conduction_bottom_at": "zone-boundary point k = (1, 0, 0)", "distance_to_the_next_conduction_band_of_its_spin_eV": 0.05, "hole_mass_mₑ": 9.0, "hole_masses_by_direction_mₑ": {"along b": 5.7, "along c": 6.3, "normal to the bc plane": "over 50"}, "hole_mass_within_layers_mₑ": 6.0, "hole_density_of_states_mass_mₑ": 6.9, "effective_density_of_valence_states_at_300_K_per_cm3": 4.5e+20, "valence_top_at": "zone-boundary point k = (1, 0, −0.5)", "distance_to_the_next_valence_band_of_its_spin_eV": 0.02}, "structure": {"cell": {"a": 27.707, "b": 7.582, "c": 6.563, "beta": 101.92}, "sites": [["Co", "8f", 0.2228, 0.0529, 0.496], ["H", "8f", 0.0064, 0.185, 0.5445], ["H", "8f", 0.0351, 0.4908, 0.6397], ["H", "8f", 0.0676, 0.0572, 0.067], ["H", "8f", 0.1247, 0.4484, 0.246], ["C", "8f", 0.0455, 0.2134, 0.5916], ["C", "8f", 0.0614, 0.3844, 0.6449], ["C", "8f", 0.0796, 0.0773, 0.6028], ["C", "8f", 0.1115, 0.419, 0.7055], ["C", "8f", 0.1301, 0.1102, 0.6625], ["C", "8f", 0.1461, 0.2844, 0.7111], ["C", "8f", 0.1989, 0.3358, 0.7667], ["O", "8f", 0.2112, 0.4485, 0.9083], ["O", "8f", 0.2298, 0.2706, 0.6666], ["S", "8f", 0.1705, 0.0735, 0.1829]], "relaxed_in": "r²SCAN+rVV10", "starting_structure": "a measured one from the Crystallography Open Database"}, "ground_state": {"method": "r²SCAN+rVV10", "program": "dft", "energy_above_hull_meV_per_atom": 228, "magnetic_order": "antiferromagnetic"}, "notes_on_the_results": {"notes": ["Electrons, whose edge lies at the zone-boundary point k = (1, 0, 0): 2.32 mₑ along c, 4.83 along b and 210 normal to the bc plane, with a harmonic mean of 4.67. Within the layers the mass runs from 2.32 mₑ along c to 4.83 along b, with a harmonic mean of 3.14. Their density-of-states mass, with all bands and valleys, is 4.19 mₑ. At the edge's own wavevector, the next band of its spin lies 0.23 eV higher. Among the states within 0.1 eV of the edge, that vertical distance falls to about 0.05 eV.", "Holes, whose edge lies at the zone-boundary point k = (1, 0, −0.5): 5.68 mₑ along b, 6.35 along c and 1600 normal to the bc plane, with a harmonic mean of 8.98. Within the layers the mass runs from 5.68 mₑ along b to 6.35 along c, with a harmonic mean of 6.00. Their density-of-states mass, with all bands and valleys, is 6.86 mₑ. At the edge's own wavevector, the next band of its spin lies 0.27 eV lower. Among the states within 0.1 eV of the edge, that vertical distance falls to about 0.02 eV.", "HSE06 puts the valence top at zone-boundary point k = (1, 0, 0), so the holes' masses may differ from these.", "The gap of these bands, 1.32 eV, is well under HSE06's, 3.11, but HSE06 can overstate the gaps of such compounds, so either may be the nearer."], "on_the_method": {"known_error": "We have no test on magnets or on bands as narrow as its electrons' and holes', whose masses depend strongly on the functional, and whose real carriers often hop as small polarons."}}, "run_times": {"this_property": ["r²SCAN+rVV10 single point with band energies, 6 runs (60 atoms, 60 k-points, spin-polarised): from 55 s (bands at 1 k-point) to 8.5 min (bands at 320 k-points) on 16 vCPUs (AMD EPYC), summing to 27 min.", "BoltzTraP2, band interpolation and Boltzmann transport (60 atoms, 14 bands, 252 irreducible k-points): 4 s on 4 vCPUs (AMD EPYC).", "Together these used 7.2 vCPU-hours."]}}